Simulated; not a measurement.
{"series": "Exchange of hydroxide, oxide or water for C₂H₂O₄, to give Te(VI) with n × oxalate, at a net charge of −1", "what_changes": "the number of ligands, n", "about": "These values are gathered from the members' own records, and the series may have further members that aren't given here. A pair of members is compared in the methods that have both. The methods disagree on it if two put it in opposite orders, each by more than any stated margin, and it's otherwise too close to tell if one is within that margin. Signs are counted likewise. A percentage is null where the mean size is within the margin. Agreement between methods doesn't show that they're right.", "quantities": [{"quantity": "log₁₀ K of exchange, with 12 outer waters", "methods_and_checks": ["Single points in def2-TZVPD and SMD water, with any CCSD(T) in a local approximation (DLPNO) and near its basis limit, on B3LYP-D4's structures and vibrations of the lowest forms that a learned potential proposed, at 25 °C. Any CCSD(T) has ωB97M-V's outer waters. All methods share their arrangements, which scatter by about 6 kJ/mol a solute, so small differences between members may be chance. We found too few measured constants of this sort to check it. As a rough guide, this is the check of our binding constants. Against 553 binding constants that were measured, or follow from measured constants, ωB97M-V's values with 12 outer waters were 2.5 powers of ten off on average (50% of their mean size), with a mean error of +1.8."], "members": [{"member": "n = 1", "note": "[TeO(OH)₅]⁻ + C₂H₂O₄ ⇌ [TeO(C₂O₄)(OH)₃]⁻ + 2 H₂O.", "ωB97M-V": 1.8, "PBE0-D3(BJ)": 3.7, "r²SCAN-D4": 1.9, "CCSD(T)": 2.6}, {"member": "n = 2", "note": "[TeO(C₂O₄)(OH)₃]⁻ + C₂H₂O₄ ⇌ [TeO(C₂HO₄)₂(OH)₃]⁻.", "ωB97M-V": -6.0, "PBE0-D3(BJ)": -8.4, "r²SCAN-D4": -7.3}], "agreement": {"margin": 0.5, "all methods": {"on_each_member's_sign": {"agree": 2, "disagree": 0}, "on_each_pair's_order": {"agree": 1, "disagree": 0}}, "PBE0-D3(BJ) against ωB97M-V": {"on_each_member's_sign": {"agree": 2, "disagree": 0}, "on_each_pair's_order": {"agree": 1, "disagree": 0}, "mean_difference": -0.25, "mean_absolute_difference_as_percent_of_the_mean_size": 55.1, "mean_absolute_difference_in_changes_between_members_as_percent_of_their_mean_size": 55.1}, "r²SCAN-D4 against ωB97M-V": {"on_each_member's_sign": {"agree": 2, "disagree": 0}, "on_each_pair's_order": {"agree": 1, "disagree": 0}, "mean_difference": -0.6, "mean_absolute_difference_as_percent_of_the_mean_size": 17.9, "mean_absolute_difference_in_changes_between_members_as_percent_of_their_mean_size": 17.9}}}, {"quantity": "log₁₀ K of exchange, with no outer waters", "methods_and_checks": ["Single points in def2-TZVPD and SMD water, with any CCSD(T) in a local approximation (DLPNO) and near its basis limit, on B3LYP-D4's structures and vibrations of the lowest forms that a learned potential proposed, at 25 °C. Each species' form was chosen by ωB97M-V, allowing for outer waters, and so needn't be its lowest without them, or in another method. We found too few measured constants of this sort to check it. As a rough guide, this is the check of our binding constants. Against 553 binding constants that were measured, or follow from measured constants, ωB97M-V's values with no outer waters were 9.3 powers of ten off on average (185% of their mean size), with a mean error of +9.3."], "members": [{"member": "n = 1", "note": "[TeO(OH)₅]⁻ + C₂H₂O₄ ⇌ [TeO(C₂O₄)(OH)₃]⁻ + 2 H₂O.", "ωB97M-V": 6.1, "PBE0-D3(BJ)": 6.6, "r²SCAN-D4": 6.6, "LC-ωPBE-D3(BJ)": 6.4, "CCSD(T)": 7.0}, {"member": "n = 2", "note": "[TeO(C₂O₄)(OH)₃]⁻ + C₂H₂O₄ ⇌ [TeO(C₂HO₄)₂(OH)₃]⁻.", "ωB97M-V": -8.5, "PBE0-D3(BJ)": -7.8, "r²SCAN-D4": -7.1, "LC-ωPBE-D3(BJ)": -9.5}], "agreement": {"margin": 0.5, "all methods": {"on_each_member's_sign": {"agree": 2, "disagree": 0}, "on_each_pair's_order": {"agree": 1, "disagree": 0}}, "PBE0-D3(BJ) against ωB97M-V": {"on_each_member's_sign": {"agree": 2, "disagree": 0}, "on_each_pair's_order": {"agree": 1, "disagree": 0}, "mean_difference": 0.6, "mean_absolute_difference_as_percent_of_the_mean_size": 8.2, "mean_absolute_difference_in_changes_between_members_as_percent_of_their_mean_size": 1.4}, "r²SCAN-D4 against ωB97M-V": {"on_each_member's_sign": {"agree": 2, "disagree": 0}, "on_each_pair's_order": {"agree": 1, "disagree": 0}, "mean_difference": 0.95, "mean_absolute_difference_as_percent_of_the_mean_size": 13.0, "mean_absolute_difference_in_changes_between_members_as_percent_of_their_mean_size": 6.2}, "LC-ωPBE-D3(BJ) against ωB97M-V": {"on_each_member's_sign": {"agree": 2, "disagree": 0}, "on_each_pair's_order": {"agree": 1, "disagree": 0}, "mean_difference": -0.35, "mean_absolute_difference_as_percent_of_the_mean_size": 8.9, "mean_absolute_difference_in_changes_between_members_as_percent_of_their_mean_size": 8.9}}}, {"quantity": "the product's shortest bond from the centre to that ligand, in Å", "methods_and_checks": ["B3LYP-D4 in C-PCM water, with no outer waters. Each species' form was chosen by ωB97M-V, allowing for outer waters, and so needn't be its lowest without them, or in another method."], "members": [{"member": "n = 1", "note": "In [TeO(C₂O₄)(OH)₃]⁻.", "B3LYP-D4": 2.099}, {"member": "n = 2", "note": "In [TeO(C₂HO₄)₂(OH)₃]⁻.", "B3LYP-D4": 2.173}]}]}